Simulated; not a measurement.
{"formula": "SrMo2(PO4)3", "space_group": "P-1", "property": "magnetic ground state among collinear orders", "method": {"name": "r²SCAN+U (U = 2.7 eV on Mo)", "program": "dft", "known_error": "On oxides and halides with a U in our tests, it told rightly whether a magnet has a net moment or is an antiferromagnet in 158 of 184, missed measured ordered moments by 0.3 μB on average, and gave an order to 10 of 11 that really have none."}, "notes": ["The moments are spins alone, and a site's is that within a sphere whose radius is about 0.4 of its atom's shortest bond. That holds only a third to three quarters of a 4d or 5d ion's spin.", "A label such as Mo2 counts that element's sites, in the structure's order.", "The gap in r²SCAN+U may be too narrow, but a U on Mo or W can also open a gap in a crystal that is really a metal.", "With a U, an order of the d orbitals can distort a crystal far more than it really does."], "caution": "Some of these results are doubtful; see the notes after them.", "values": {"magnetic_order": "antiferromagnetic", "kind_of_order_is_decided_in_this_method": false, "net_moment_μB_per_formula_unit": 0.0, "site_moments_μB": {"Mo2": [1.77, -1.77], "Mo1": [1.1, -1.1], "O9": [0.03, -0.03]}, "list_of_orders_from_another_structure_or_filling": [{"order": "parallel spins", "energy_meV_per_magnetic_atom": 0}, {"order": "spins opposed in none of the Mo–Mo pairs at 4.71 Å, none at 5.08 Å and all at 5.15 Å", "energy_meV_per_magnetic_atom": 6.7}, {"order": "spins opposed in none of the Mo–Mo pairs at 4.71 Å, all at 5.08 Å and half at 5.15 Å", "energy_meV_per_magnetic_atom": 7.2}, {"order": "spins opposed in none of the Mo–Mo pairs at 4.71 Å, all at 5.08 Å and all at 5.15 Å", "energy_meV_per_magnetic_atom": 15.5}, {"order": "spins opposed in all of the Mo–Mo pairs at 4.71 Å, none at 5.08 Å and all at 5.15 Å", "energy_meV_per_magnetic_atom": 19.8}, {"order": "the ground state's order (spins opposed in all of the Mo–Mo pairs at 4.71 Å, half at 5.08 Å and half at 5.15 Å)", "energy_meV_per_magnetic_atom": 26}]}, "structure": {"cell": {"a": 8.557, "b": 8.592, "c": 9.139, "alpha": 62.18, "beta": 89.88, "gamma": 60.35}, "sites": [["Sr", "1a", 0, 0, 0], ["Sr", "1f", 0.5, 0, 0.5], ["Mo", "2i", 0.1464, 0.707, 0.4434], ["Mo", "2i", 0.3533, 0.2959, 0.0562], ["P", "2i", 0.039, 0.5021, 0.2518], ["P", "2i", 0.2465, 0.7913, 0.7523], ["P", "2i", 0.459, 0.7874, 0.2511], ["O", "2i", 0.005, 0.383, 0.4235], ["O", "2i", 0.1022, 0.0034, 0.7353], ["O", "2i", 0.1036, 0.6325, 0.2716], ["O", "2i", 0.1346, 0.3386, 0.9045], ["O", "2i", 0.186, 0.8081, 0.5839], ["O", "2i", 0.2018, 0.326, 0.2377], ["O", "2i", 0.2454, 0.6207, 0.9123], ["O", "2i", 0.262, 0.8337, 0.2729], ["O", "2i", 0.3893, 0.4149, 0.5839], ["O", "2i", 0.4381, 0.7639, 0.7594], ["O", "2i", 0.4634, 0.7782, 0.0891], ["O", "2i", 0.4685, 0.9677, 0.2367]], "relaxed_in": "r²SCAN+U (U = 2.7 eV on Mo)", "starting_structure": "a calculated one from the Materials Cloud three-dimensional crystals database, as copied in the data set Massive Atomic Diversity"}, "ground_state": {"method": "r²SCAN+U", "program": "dft", "energy_above_hull_meV_per_atom": 0}, "notes_on_the_results": {"notes": ["By their coarse meshes of k-points, the list's energies can be several meV off.", "The runs in the list of orders had another structure, spin state or filling of the orbitals than the ground state, so their energies don't measure the coupling of its spins.", "The crystal's relaxation began in space group R-3c with 36 atoms in the primitive cell, and didn't keep that symmetry.", "The magnetic order is undecided, since the lowest states are too close to rank with confidence. One of them has a net moment of 1.0 μB per formula unit, and the values are for another. Spins are opposed in all of the Mo1–Mo2 pairs at 4.73 Å and in all of the Mo2–Mo2 pairs at 5.00 Å.", "This is the lowest state found from 11 collinear starts. The list's distances and energies, per Mo, are from rougher runs with fewer k-points, on the structure to which parallel spins first relaxed. With the two compared states relaxed and with the full k-points, this state lies 4.5 meV per Mo below parallel spins. The list leaves out further states, from +23 up.", "This order ends lower than in the list, after a relaxation that strains the crystal by up to 1.7% and shifts atoms by up to 0.31 Å.", "Parallel spins gain 134 meV per Mo by a distortion that changes the crystal's symmetry, to which an opposed order led, and the comparison allows for that.", "The electrons with a U may settle in several states, and this is the lowest that a search found in this cell. The orbitals with a U have less symmetry than the starting structure, and the atoms were free to follow. A run that starts from free atoms' orbitals, with high parallel spins, ends instead in a metal. Before DFT's relaxation, which may have begun from a structure that a learned potential had relaxed, that lies 4 meV per atom above the lowest state that a search of the orbitals finds."]}}